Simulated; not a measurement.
{"formula": "Li2AcBS4", "space_group": "I-42m", "property": "refractive index and optical absorption", "method": {"name": "r²SCAN by independent particles, moved to HSE06's gap, without excitons, local fields, phonons or spin–orbit coupling", "program": "dft", "known_error": "In our tests on 54 crystals with direct gaps over 1.2 eV, it missed the refractive index measured below the gap by 3% on average, while Abbe numbers were about a quarter too high, and absorption near the edge was often only half the measured."}, "notes": ["The onsets share the error of HSE06's gap. In our tests on 150 semiconductors to which it gave 1 to 4 eV, HSE06 missed the measured gap by 0.3 eV on average, and was up to about 1 eV too narrow in ionic ones.", "Coordinates of k are in the reciprocal axes of the conventional cell.", "The remaining notes are on the crystal's structure and ground state.", "The gap in r²SCAN is typically 20 to 30% too narrow, by our tests."], "values": {"refractive_index_at_long_wavelengths": 2.28, "electronic_permittivity": 5.2, "refractive_index_at_589_nm": 2.37, "refractive_index_at_589_nm_by_polarisation": {"across c": 2.36, "along c": 2.39}, "birefringence_at_long_wavelengths": 0.027, "birefringence_at_589_nm": 0.028, "abbe_number": 20, "onset_of_direct_absorption_at_1_per_μm_eV": 4.04, "onset_above_band_gap_eV": 1.2, "onset_of_direct_absorption_at_10_per_μm_eV": 4.4, "direct_absorption_at_589_nm_per_μm": 0, "efficiency_of_an_ideal_solar_cell_0.5_μm_thick_by_direct_absorption_percent": 0.3}, "structure": {"cell": {"a": 6.359, "c": 7.511}, "sites": [["Li", "4d", 0, 0.5, 0.25], ["Ac", "2a", 0, 0, 0], ["B", "2b", 0, 0, 0.5], ["S", "8i", 0.1787, 0.1787, 0.3534]], "relaxed_in": "r²SCAN", "starting_structure": "a calculated one from the Alexandria database"}, "ground_state": {"method": "r²SCAN", "program": "dft", "energy_above_hull_meV_per_atom": 27, "magnetic_order": "none"}, "notes_on_the_results": {"notes": ["Every transition is moved up by 0.56 eV, which makes the least direct gap 2.83 eV, as in HSE06. That is also its band gap.", "The transition across r²SCAN's least direct gap, at the zone-boundary point k = (0, 0, 1), is forbidden or nearly so: its Kane energy 2|p|²/m is under 0.01 eV. The first transition at that point whose mean Kane energy is 1 eV or more lies 2.62 eV higher.", "Direct absorption that is under 1 per μm, but can still matter in a thick piece, begins at the least direct gap of 2.83 eV.", "The polarisations' onsets lie close together: their spread, from where one reaches 1 per μm to where all do, is 0.05 eV.", "Up to 10 eV, the mean ε₂, smoothed by 0.1 eV, has a peak of 11 at 7.1 eV.", "Sunlight (AM1.5G) offers 2.9 mA/cm² above the band gap of 2.83 eV, of which a film 500 nm thick on a mirror, with no reflection at its front, absorbs 0.1. With only the radiative loss of a perfect absorber with that gap, a film's efficiency would be 0.3%."]}, "run_times": {"this_property": ["HSE06 single point with band energies (8 atoms, 75 k-points, bands at 3 k-points): 26 s on 16 vCPUs (Intel Xeon).", "r²SCAN single point with independent-particle optics, 2 runs (8 atoms, 5×5×5 k-mesh): 17 s (1 k-point for the optics, 26 empty bands) and 66 s (43 empty bands, k·p interpolation between the k-points) on 4 vCPUs (Intel Xeon).", "Together these used 12 vCPU-minutes."]}}